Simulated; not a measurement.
{"formula": "TeO3", "space_group": "Pnna", "property": "dielectric response", "method": {"name": "r²SCAN perturbation theory, at 0 K", "program": "dft", "known_error": "In our tests against measurements, in r²SCAN, electronic permittivities of main-group and closed-shell compounds were typically 4% too high (65 crystals), and static ones under 20 were 4% off (85, mostly measured at room temperature)."}, "notes": ["The indices and the reflectance, at normal incidence, hold well below the gap and above the vibrations, and the polarisability is by Clausius and Mossotti's relation. A single permittivity is a mean over directions, and the single index and the reflectance follow from the mean electronic permittivity. The principal indices are listed lowest first, and the birefringence is their spread.", "Tensors have x along a and y in the plane of a and b, and a Born tensor is that of the atom at its site's listed position, with a row for each direction of the field. An element's sites are numbered in the structure's order.", "The listed frequencies are harmonic, at Γ and transverse, with each degenerate set given once. Stability away from Γ wasn't calculated.", "The values leave out spin–orbit coupling.", "The remaining notes are on the crystal's structure and ground state.", "The gap in r²SCAN is typically 20 to 30% too narrow, by our tests."], "values": {"static_permittivity": 8.64, "electronic_permittivity": 3.79, "ionic_permittivity": 4.85, "refractive_index": 1.95, "principal_refractive_indices": [1.842, 1.995, 1.998], "birefringence": 0.155, "reflectance_below_the_gap": 0.103, "electronic_polarisability_Å3_per_formula_unit": 5.96, "static_permittivity_tensor": [[9.11, 0, 0], [0, 7.06, 0], [0, 0, 9.77]], "electronic_permittivity_tensor": [[3.99, 0, 0], [0, 3.39, 0], [0, 0, 3.98]], "born_charges_e": [{"site": "Te", "mean": 5.29, "tensor": [[5.62, 0.04, 0], [-0.74, 4.49, 0], [0, 0, 5.75]]}, {"site": "O1", "mean": -2.02, "tensor": [[-1.19, 0, 0], [0, -2.31, -1.42], [0, -1.28, -2.55]]}, {"site": "O2", "mean": -1.63, "tensor": [[-2.21, 0.05, -0.69], [0, -1.09, 0.07], [-0.69, 0.09, -1.6]]}], "infrared_active_frequencies_cm-1": [73, 159, 172, 281, 284, 297, 349, 428, 539, 546, 582, 602, 631, 631, 705, 786], "permittivity_that_each_adds": [0.0, 0.41, 0.24, 0.5, 0.03, 1.14, 0.1, 0.81, 0.01, 0.43, 0.36, 0.31, 0.09, 0.16, 0.16, 0.1], "other_optical_frequencies_cm-1": [55, 157, 206, 208, 209, 242, 255, 267, 281, 299, 305, 336, 339, 356, 408, 441, 469, 536, 552, 553, 587, 606, 676, 680, 698, 698, 705, 706, 839], "highest_polar_longitudinal_frequency_cm-1": 844}, "structure": {"cell": {"a": 5.141, "b": 4.819, "c": 8.363}, "sites": [["Te", "4c", 0.25, 0, 0.0925], ["O", "4d", 0.1136, 0.25, 0.25], ["O", "8e", 0.065, 0.2133, 0.9266]], "relaxed_in": "r²SCAN", "starting_structure": "a calculated one from the Alexandria database"}, "ground_state": {"method": "r²SCAN", "program": "dft", "energy_above_hull_meV_per_atom": 42, "magnetic_order": "none"}, "notes_on_the_results": {"notes": ["Of the 4.85 that the ions add to the mean permittivity, 1.14 comes from the vibration at 297 cm⁻¹ (kinetic energy 85% O and 15% Te), 0.81 from that at 428 cm⁻¹ (68% O and 32% Te) and 0.50 from that at 281 cm⁻¹ (81% O and 19% Te). The lowest vibration that adds 0.1 or more is at 159 cm⁻¹ (68% Te and 32% O), and adds 0.41. The polar vibrations' mean frequency, weighted by what each adds and taken over inverse squares, is 301 cm⁻¹.", "The lowest optical vibration's kinetic energy is 60% O and 40% Te, and the highest one's 94% O.", "The structure's symmetry forbids piezoelectricity.", "The remaining notes are on the crystal's structure and ground state.", "The crystal lies 42 meV per atom above another structure of this formula, a measured one (COD 7035629) in space group R-3c."]}, "run_times": {"this_property": ["r²SCAN DFPT Γ-point phonons, permittivity and Born charges with their ground state (16 atoms, 72 k-points, further k-points of its own for the field's response): 72 s on 16 vCPUs (Intel Xeon)."]}}